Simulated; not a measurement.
{"formula": "Zn2GaO2N", "space_group": "Cmc2_1", "property": "point defect", "of": {"defect": "O on N's site"}, "method": {"name": "r²SCAN supercell at one k-point, searched from several starting structures in PBEsol, relaxed in VASP, given its energies by single points in our DFT code, corrected for its size, and set against HSE06's band edges", "program": "VASP 6.6.1 for the supercells' structures, with our DFT code for their energies, our DFT code for the band edges and the permittivity, and pydefect 0.10.1 for the correction", "known_error": "This sort of defect wasn't checked systematically, but donors' levels deeper than 0.1 eV were 0.4 eV from measured ones on average, and anion vacancies' 0.6 eV; formation energies were 0.5 eV off for Schottky and Frenkel pairs, nearly all in halides, and a like calculation of neutral oxygen vacancies was 0.8 eV off. All those tests but the oxygen vacancies' had VASP's energies for the supercells, and not our DFT code's. The cells weren't relaxed again in our DFT code, which would usually change the energies only slightly."}, "notes": ["Charges from +1 to −1 were calculated, in a supercell of 72 atoms whose images lie 9.6 Å apart. There, at one mean-value k-point, away from Γ, VASP relaxed nine defect structures with PBEsol, and then, with r²SCAN, the best at each charge that the defect held. A relaxation stops, often at its first step in the second functional, once it is predicted to gain under 4 meV more in the first or 8 meV in the second, and that gain is counted. One that runs out of steps may have up to 50 meV left. The size correction (after Kumagai and Oba) uses a static permittivity of 9.2 to 10.6 by axis.", "The remaining notes are on the crystal's structure and ground state.", "The gap of an oxide of Zn, Cd, In or tetravalent Sn in r²SCAN is often half the real one."], "caution": "Some of these results are doubtful; see the notes after them.", "structure": {"cell": {"a": 9.607, "b": 5.59, "c": 5.229}, "sites": [["Zn", "8b", 0.1613, 0.1707, 0], ["Ga", "4a", 0, 0.3443, 0.4941], ["O", "8b", 0.1602, 0.1729, 0.6118], ["N", "4a", 0, 0.3433, 0.1331]], "relaxed_in": "r²SCAN", "starting_structure": "a calculated one from the Alexandria database"}, "values": {"host_band_gap_eV": 2.64, "stable_charges": [1, 0], "further_charges_may_be_stable": true, "transition_levels": [{"charges": "+1/0", "above_valence_band_eV": 2.61, "below_conduction_band_eV": 0.03, "kind": "shallow donor"}], "formation_energy_with_fermi_level_at_valence_band_top_eV": {"+1": -2.38, "0": 0.23}, "formation_energy_with_fermi_level_in_mid_gap_eV": -1.06, "growth_for_these_energies": {"chemical_potentials_from_elements_at_0_K_eV": {"O": -3.27, "N": -0.84}, "in_equilibrium_with": ["the phases into which the crystal would decompose, in its place", "elemental Zn", "solid ZnO from the Materials Project", "solid ZnGaON from our own calculations", "solid ZnGa₂O₄ from the Materials Project"]}}, "ground_state": {"method": "r²SCAN", "program": "our DFT code", "energy_above_hull_meV_per_atom": 18, "magnetic_order": "none"}, "notes_on_the_results": {"notes": ["Aligned by the mean electrostatic potential, HSE06's valence-band top lies 0.74 eV below r²SCAN's, and its conduction-band bottom 0.33 eV above r²SCAN's, whose gap is 1.57 eV with the supercell's settings. Unless it is said below, a deep level stays put while those edges move, so its depth changes by that edge's shift.", "The formation energies and levels are from single points in our DFT code with r²SCAN, at the same k-point, on the structures that VASP relaxed: the perfect cell's and the defect's at a charge of +1. The elements' energies are our DFT code's too, as the chemical potentials are. The structures, the spins, the orbitals that decide which states count and the band masses are VASP's. So are r²SCAN's own gap and band edges above. Any other structure's energy is VASP's, plus the two codes' difference at the nearest of those charges.", "The level (+1/0) is shallow: no deeper state of its electron was found by a search that began in PBEsol, and a hydrogen-like model with a calculated band mass of 0.2 free-electron masses binds it by roughly 0.028 eV.", "At a charge of +1, it has 2 Ga at 1.94 Å and 2 Zn at 2.06 Å, where N had 2 Ga at 1.89 Å and 2 Zn at 1.95 Å.", "By these energies the crystal can't form from N₂ and O₂ at 1000 K and 1 bar (−1.03 eV for N and −1.10 eV for O), so, of the growths that its competing phases allow, the one that needs the least of those gases is taken, whether or not it is the best. These energies put the crystal 18 meV per atom above its competing phases of other formulas, which is within the functional's error, so it is taken as level with them, which narrows the chemical potentials' range or fixes them.", "At a charge of −1 the extra electrons spread widely from each of the search's usual starting structures that settled in PBEsol, whose conduction band lies too low. So three distorted starting structures were relaxed again at a k-point where that band lies 1.26 eV higher. The lowest structure that kept those electrons localised was relaxed in r²SCAN at the usual k-point, but gave no such state there. A DX centre isn't ruled out.", "With the Fermi level less than 2.38 eV above the valence-band top its energy is below zero, so it would form until it had pushed the Fermi level back.", "Only the nearest neighbours are listed, so longer bonds may be left out. HSE06 often makes so wide a gap too narrow, by a few tenths of an eV or, in the widest, by over 2 eV, so levels may lie further from one edge or both than is given, and one just inside the true gap may be missed. The edges' error also passes into the formation energies of charged states, and of those with a shallow or localised carrier."]}, "run_times": {"this_property": ["Our DFT code, r²SCAN single point, 3 runs: from 18 s (12 atoms, 72 k-points) to 39 s (72 atoms, 1 k-point, charged cell) on 4 vCPUs, summing to 78 s.", "Our DFT code, HSE06 single point (12 atoms, 64 k-points): 21 s on 16 vCPUs (AMD EPYC).", "Our DFT code, r²SCAN single point with band energies (12 atoms, 126 k-points, bands at 4 k-points): 10 s on 4 vCPUs (Intel Xeon Platinum 8375C).", "Our DFT code, r²SCAN DFPT Γ-point phonons, permittivity and Born charges with their ground state (12 atoms, 5×5×5 k-mesh, further k-points of its own for the field's response): 4.1 min on 4 vCPUs (Intel Xeon Platinum 8488C).", "pydefect, finite-size charge corrections, 9 runs: 2 to 3 s each on 4 vCPUs (AMD EPYC), summing to 24 s.", "Its runs, timed or not, include those on the perfect crystal, and any on an element, but not those behind its hull of competing phases."]}}